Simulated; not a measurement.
{"material": "P6₃/mmc Cr₂AlC(0001) on P6/mmm YCu₅(0001)", "family": "joints between two conductors", "design": {"substrate": "YCu5", "film": "Cr2AlC", "fit": 1}, "method": "One abrupt interface between two stoichiometric slabs in vacuum, at 0 K, with the film strained to the substrate. Indices are on the axes of each space group's standard setting. Each crystal was relaxed beforehand in r²SCAN+rVV10 in VASP. The learned potential PET-MAD ranked its faces and endings, and with D3 chose the arrangement, and but for magnetic metals and some other magnets set the film's thinning and inner displacements and each slab's far face, which DFT holds as they are. r²SCAN+rVV10 in our DFT code (PAW, 480 eV, dipole correction) relaxed up to 6 Å on each side of the interface, and the same atoms of each slab alone, for up to three pairs of endings. The values are those of the pair with the highest work of separation less the cost of its two cuts, which is the potential's less what the bare slabs gain in DFT.", "check_against_measurements": {"summary": "The works were compared with published values for 30 pairs. The 6 pairs of solid elements, whose values rest on estimated surface energies, were 0.27 J/m² off (root mean square), but the 24 of a metal on a carbide, nitride or boride, mostly measured as liquid drops and then raised by 28% (the median by which the solid metals' calculated surface energies exceed their liquids' measured surface tensions), were 1.3 J/m² too high on average, and their differences hardly beat predicting none (1.15 against 1.26 J/m²). The work functions of 41 faces, nearly all of elements, were 0.31 eV off, and 0.11 eV too low on average. Works between other compounds, and the distance, are unchecked. About a fifth of the library was added after this comparison: most of its magnets, ordered alloys and semimetals, every crystal of over 24 atoms, and those with Pr, Nd or a noble gas.", "properties": {"work of separation": {"bar": "missed, with an error in a change of 1.18 J/m², against a bar of 0.45 and 1.44 for predicting no change", "least_change_taken_as_resolved": "1.45 J/m²"}, "contact potential": {"bar": "missed, with an error in a change of 0.41 eV, against a bar of 0.30 and 0.82 for predicting no change", "least_change_taken_as_resolved": "0.45 eV"}}}, "warnings": ["Cr₂AlC is taken to have no magnetic order, and so has no spin here, whether or not r²SCAN would give it a moment.", "Nothing tests how far the two crystals would react in time, or whether this interface could be grown. Other faces, endings or oxygen contents can give very different values."], "substrate": {"formula": "YCu5", "space_group": "P6/mmm", "lattice_lengths_A": [4.995, 4.995, 4.01], "face": "(0001)", "cells_in_the_ending": 1, "outer_planes_before_relaxing": "Cu₃, YCu₂ at 2.0 Å", "on_the_relaxed_bare_face": "each element's outermost atom lies at a depth of 0.0 Å for Cu and 1.8 Å for Y", "bare_work_function_eV": 4.62}, "film": {"formula": "Cr2AlC", "space_group": "P6_3/mmc", "lattice_lengths_A": [2.824, 2.824, 12.603], "face": "(0001)", "cells_in_the_ending": 1, "outer_planes_before_relaxing": "Cr, C at 1.1 Å, Cr at 2.1 Å", "on_the_relaxed_bare_face": "each element's outermost atom lies at a depth of 0.0 Å for Cr, 1.0 Å for C and 4.1 Å for Al", "note": "The lattice lengths are the unstrained crystal's, and the bare levels the strained film's.", "bare_work_function_eV": 4.66}, "fit": "3 cells of Cr₂AlC(0001) on 1 of YCu₅(0001), with [01-10] along [11-20], in 21.6 Å² and 42 atoms; the film is strained by +2.1% and +2.1% in the plane and −1.8% along its normal", "values": {"work_of_separation_J_per_m2": 4.34, "shortest_distance_across_A": 2.5, "contact_potential_eV": 0.04}, "standard_errors": {}, "definitions": {"work_of_separation_J_per_m2": "The energy to part the interface into two relaxed slabs, with the film still strained.", "shortest_distance_across_A": "The shortest distance between an atom of the substrate and one of the film.", "contact_potential_eV": "The film's work function less the substrate's, on the bare faces that join."}, "search": ["the learned potential PET-MAD, with D3's dispersion, relaxed 32 placings of 4 pairs of endings, and has a work of separation of 4.48 J/m² for this one", "YCu₅ ends, before relaxing and in one cell of its face, in Cu₃, YCu₂ at 2.0 Å", "Cr₂AlC ends, before relaxing and in one cell of its face, in Cr, C at 1.1 Å, Cr at 2.1 Å"], "other_endings": ["in the same DFT with YCu₅ ending in YCu₂, Cu₃ at 2.0 Å, which ranks 0.16 J/m² behind: contact potential +0.54 eV and work of separation 4.18 J/m², with a bare work function of 4.12 eV for YCu₅ and Cr–Cu nearest across (its joined cell's furthest atom, of Y, moved 0.30 Å)", "in the same DFT with Cr₂AlC ending in Al, Cr at 2.1 Å, which ranks 0.57 J/m² behind: contact potential −0.11 eV and work of separation 3.73 J/m², with a bare work function of 4.51 eV for Cr₂AlC and Al–Cu nearest across (its joined cell's furthest atom, of Al, moved 0.29 Å)"], "bonding": "shortest distance across 2.50 Å (Cr–Cu, the film's atom first); contacts within 1.17 times their covalent radii and 0.7 Å of both atoms' shortest: Cr–Cu 55.5 per nm² at 2.50–3.17 Å, Cr–Y 4.6 per nm² at 3.62 Å", "structure": {"cell_A": [[4.995, 0.0, 0.0], [-2.497, 4.326, 0.0], [0.0, 0.0, 35.84]], "symbols": "Y Cu Cu Cu Cu Cu Y Cu Cu Cu Cu Cu Y Cu Cu Cu Cu Cu Al Cr C Cr Al Cr C Cr Al Cr C Cr Al Cr C Cr Al Cr C Cr Al Cr C Cr", "substrate_atoms": 18, "positions_from_the_learned_potential_A": [[4.99, 0.0, 6.95], [0.0, 2.89, 6.72], [2.5, 1.44, 6.72], [-1.25, 2.16, 8.73], [2.5, 0.0, 8.73], [1.25, 2.16, 8.74], [-0.0, 0.0, 10.78], [-0.0, 2.88, 10.74], [2.5, 1.44, 10.73], [3.75, 2.16, 12.72], [0.0, 4.32, 12.72], [1.25, 2.16, 12.72], [4.99, 0.0, 15.06], [0.0, 2.88, 14.68], [2.5, 1.44, 14.68], [3.73, 2.18, 16.7], [0.03, 4.32, 16.7], [1.24, 2.14, 16.71], [0.83, 4.32, 29.12], [2.49, 1.43, 26.98], [4.16, 1.43, 25.95], [0.83, 4.32, 24.89], [2.49, 1.44, 22.82], [0.84, 4.32, 20.74], [4.18, 1.41, 19.68], [2.5, 1.44, 18.74], [0.83, 1.44, 29.12], [-0.01, 2.88, 26.98], [1.66, 2.88, 25.95], [0.83, 1.43, 24.89], [-0.01, 2.88, 22.82], [0.83, 1.43, 20.74], [1.68, 2.91, 19.68], [-0.0, 2.88, 18.74], [3.33, 2.88, 29.12], [2.49, 4.32, 26.98], [-0.84, 4.32, 25.95], [3.32, 2.88, 24.89], [2.49, 4.32, 22.81], [3.32, 2.88, 20.74], [-0.87, 4.32, 19.68], [2.49, 4.32, 18.54]], "relaxed_positions_A": [[4.99, 0.0, 6.95], [0.0, 2.89, 6.72], [2.5, 1.44, 6.72], [-1.25, 2.16, 8.73], [2.5, 0.0, 8.73], [1.25, 2.16, 8.74], [-0.0, 0.0, 10.78], [0.0, 2.88, 10.74], [2.5, 1.44, 10.73], [3.75, 2.16, 12.73], [0.0, 4.33, 12.73], [1.25, 2.16, 12.73], [4.99, -0.0, 15.02], [-0.0, 2.88, 14.69], [2.5, 1.44, 14.69], [3.75, 2.16, 16.7], [-0.01, 4.32, 16.7], [1.25, 2.17, 16.7], [0.84, 4.33, 29.13], [2.49, 1.44, 26.99], [4.16, 1.44, 25.96], [0.83, 4.32, 24.9], [2.49, 1.44, 22.84], [0.84, 4.32, 20.77], [4.17, 1.42, 19.72], [2.49, 1.44, 18.74], [0.84, 1.44, 29.13], [-0.0, 2.88, 26.99], [1.66, 2.88, 25.96], [0.83, 1.44, 24.9], [-0.0, 2.88, 22.84], [0.83, 1.43, 20.77], [1.67, 2.9, 19.71], [-0.0, 2.88, 18.74], [3.33, 2.89, 29.13], [2.49, 4.32, 26.99], [-0.84, 4.32, 25.96], [3.33, 2.88, 24.9], [2.49, 4.32, 22.84], [3.33, 2.89, 20.77], [-0.86, 4.32, 19.72], [2.5, 4.32, 18.64]], "largest_force_eV_per_A": 0.05}, "run_times": ["structure search with the learned potential PET-MAD and D3 (42 atoms): 90 s on 16 vCPUs (AMD EPYC).", "r²SCAN+rVV10 relaxation of a slab in our DFT code, 7 runs (18 to 42 atoms): 26 to 81 s each on 16 vCPUs (AMD EPYC).", "r²SCAN+rVV10 single point of a slab in our DFT code, 7 runs (18 to 42 atoms): 17 to 103 s each on 16 vCPUs (AMD EPYC, Intel Xeon)."]}